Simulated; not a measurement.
{"formula": "CePdSn", "space_group": "P-62m", "property": "electric field gradients and quadrupole couplings", "method": {"name": "r²SCAN", "program": "our DFT code", "known_error": "In our tests on 74 crystals, none a known magnet or with a U, 83 quadrupole couplings lay typically 10% from the measured ones, but small ones can be far off, and in four salts with nearly degenerate d orbitals Fe's Mössbauer splittings were mostly 1.6 to 3 times too large."}, "notes": ["The gradients are for atoms at rest. Vzz is the tensor's principal value of largest size. A coupling is the size of eQVzz/h, for the isotope's tabulated quadrupole moment Q (Stone, IAEA, INDC(NDS)-0833, 2021). A site's number counts its element's sites in the structure's order.", "Spin–orbit coupling is left out, which can move the gradients at and beside Ce and Sn. In our tests it moved some heavy elements' by next to nothing, and Bi's in Bi₂Se₃ by over half.", "The gradients are those of the magnetic state, whose order, uneven filling of the orbitals or slight distortion can give a site a gradient or an asymmetry that the structure's symmetry forbids. Where it makes a site's atoms differ, the largest is given. An NQR line leaves out the hyperfine field of that order, which would split it.", "The remaining notes are on the crystal's structure and ground state.", "r²SCAN leaves the 4f electron of trivalent Ce at the Fermi level, which can make an insulator a metal. A partly filled 4f shell has several states in r²SCAN, and a calculation can end in one that is up to 0.1 eV per atom above the lowest.", "r²SCAN can give a metal moments that are too large, or that the real one lacks, and can choose the wrong order."], "caution": "Some of these results are doubtful; see the notes after them.", "values": {"sites": {"Ce": {"Vzz_1e21_V_per_m2": null}, "Pd1": {"Vzz_1e21_V_per_m2": 1.41, "asymmetry": 0.0, "Vzz_axis": "along c", "isotope": "105Pd", "quadrupole_coupling_size_MHz": 22.5, "highest_NQR_line_MHz": 6.75}, "Pd2": {"Vzz_1e21_V_per_m2": 15.4, "asymmetry": 0.0, "Vzz_axis": "along c", "isotope": "105Pd", "quadrupole_coupling_size_MHz": 246, "highest_NQR_line_MHz": 73.9}, "Sn": {"Vzz_1e21_V_per_m2": 10.4, "asymmetry": 0.11}}}, "structure": {"cell": {"a": 7.616, "c": 4.185}, "sites": [["Ce", "3f", 0.4157, 0, 0], ["Pd", "1a", 0, 0, 0], ["Pd", "2d", "1/3", "2/3", 0.5], ["Sn", "3g", 0.7512, 0, 0.5]], "relaxed_in": "r²SCAN", "starting_structure": "a calculated one from the Materials Project"}, "ground_state": {"method": "r²SCAN", "program": "our DFT code", "energy_above_hull_meV_per_atom": 0, "magnetic_order": "antiferromagnetic", "kind_of_order_is_decided_in_this_method": false}, "notes_on_the_results": {"notes": ["In 10²¹ V/m², Vzz comes out as −2.23 (asymmetry 0.64) at Ce. That isn't given as a value, since the f shell may be partly filled, and this calculation can't be relied on for which of its orbitals are filled.", "By Löwdin's projections, Pd1's d orbitals hold 9.26 electrons, and dxy + dx²−y² − (dxz + dyz)/2 − dz² is +0.08, with z along the axis of Vzz; Pd2's d orbitals hold 9.28 electrons, and dxy + dx²−y² − (dxz + dyz)/2 − dz² is +0.02, with z along the axis of Vzz. These counts move charge from anions to cations, so they compare only between sites with like neighbours, and to about 0.03 electron. A positive imbalance makes Vzz more positive, but uneven p orbitals, which aren't counted, often outweigh it.", "The gradient at Pd1 and Pd2 is what is left of large parts that cancel. In our repeats of gradients over 0.3 × 10²¹ V/m² that passed our other checks, our DFT code's and VASP's sizes differed by over a quarter at 3 of 36 sites of Pd and 12 of 55 of Pt.", "At Sn, a coarser mesh of k-points may change the gradient by up to a quarter, or by 0.04 × 10²¹ V/m² where it is small.", "The remaining notes are on the crystal's structure and ground state.", "The magnetic order is undecided, since the lowest states are too close to rank with confidence.", "Spin–orbit coupling takes the ground state's density of states at the Fermi level from 0.31 to 0.39 per eV per atom."]}, "run_times": {"this_property": ["Our DFT code, r²SCAN single point with electric field gradients, 2 runs (18 atoms, spin-polarised): 2.9 min (294 k-points) and 4.0 min (648 k-points) on 16 vCPUs (AMD EPYC).", "Our DFT code, r²SCAN single point (18 atoms, 294 k-points, spin-polarised): 3.1 min on 16 vCPUs (AMD EPYC).", "Together these used 2.6 vCPU-hours."]}}